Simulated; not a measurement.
{"formula": "MnCrO4", "space_group": "Cmcm", "property": "infrared spectrum", "method": {"name": "r²SCAN+U (U = 1.7 eV on Mn and 1 eV on Cr), from the harmonic vibrations at Γ and the Born charges, with those charges from Berry phases, and with the electronic permittivity in HSE06", "program": "dft", "known_error": "In our tests of r²SCAN on 200 measured infrared and Raman lines of 41 crystals, half of the frequencies were within 1.6% and nine in ten within 7%, soft ones worst, but no intensity was compared with a measurement; none of those tests was on a magnet."}, "notes": ["In our tests HSE06's electronic permittivity was 5% below the measured one in MnO, and 7 to 25% below PBEsol+U's in four oxides.", "By symmetry, the optical modes are 5Ag + 4B1g + 2B2g + 4B3g, seen in Raman spectra alone; 5B1u + 6B2u + 4B3u, seen in infrared spectra alone; and 3Au, seen in neither.", "Only a few kinds of bond are examined in naming a mode's motion, so it may also stretch others.", "The lines are at their harmonic, transverse frequencies. Stability away from Γ wasn't calculated. Intensities are areas, averaged over directions and for a mole of the formula as it's written. A relative one has the largest as 100, and is null where symmetry forbids the line. Brackets give the direction of the field that is absorbed. Only the main shares of the kinetic energy are given.", "The remaining notes are on the crystal's structure and ground state.", "A real form can lie above another if it is made at high pressure or temperature. DFT can also misrank two forms, as r²SCAN puts rutile above anatase, and hcp Co above bcc.", "In our tests on oxides, the gap in r²SCAN with a U missed measured ones by 0.5 eV on average, and was about as often too wide as too narrow.", "r²SCAN+U can choose the wrong magnetic order, or give one to a crystal that really has none."], "caution": "The crystal's structure or ground state is in some doubt; see the notes after the results.", "structure": {"cell": {"a": 5.571, "b": 8.365, "c": 6.519}, "sites": [["Mn", "4a", 0, 0, 0], ["Cr", "4c", 0, 0.3584, 0.25], ["O", "8f", 0, 0.2456, 0.0475], ["O", "8g", 0.2502, 0.4713, 0.25]], "relaxed_in": "r²SCAN+U (U = 1.7 eV on Mn and 1 eV on Cr)", "starting_structure": "a measured one from the Crystallography Open Database"}, "values": {"infrared_active_lines": 15, "strongest_line_cm-1": 804, "its_intensity_km_per_mol": 1411, "total_intensity_km_per_mol": 3955, "highest_polar_longitudinal_frequency_cm-1": 980, "lines": [{"frequency_cm-1": 128, "symmetry": "B3g", "relative_intensity": null, "raman_active": true, "kinetic_energy": "O 59%, Cr 41%", "motion": "shifts CrO₄ groups"}, {"frequency_cm-1": 129, "symmetry": "B1u (∥ c)", "relative_intensity": 0, "raman_active": false, "kinetic_energy": "Mn 55%, O 43%"}, {"frequency_cm-1": 141, "symmetry": "Au", "relative_intensity": null, "raman_active": false, "kinetic_energy": "Mn 91%"}, {"frequency_cm-1": 146, "symmetry": "B3u (∥ a)", "relative_intensity": 3, "raman_active": false, "kinetic_energy": "O 81%, Mn 18%", "motion": "turns CrO₄ groups"}, {"frequency_cm-1": 161, "symmetry": "B1g", "relative_intensity": null, "raman_active": true, "kinetic_energy": "O 71%, Cr 29%", "motion": "shifts CrO₄ groups"}, {"frequency_cm-1": 162, "symmetry": "Ag", "relative_intensity": null, "raman_active": true, "kinetic_energy": "O 53%, Cr 47%", "motion": "shifts CrO₄ groups"}, {"frequency_cm-1": 163, "symmetry": "B1g", "relative_intensity": null, "raman_active": true, "kinetic_energy": "O 83%, Cr 17%", "motion": "turns CrO₄ groups"}, {"frequency_cm-1": 181, "symmetry": "B1u (∥ c)", "relative_intensity": 3, "raman_active": false, "kinetic_energy": "Mn 74%, Cr 17%"}, {"frequency_cm-1": 215, "symmetry": "Au", "relative_intensity": null, "raman_active": false, "kinetic_energy": "O 93%", "motion": "turns CrO₄ groups"}, {"frequency_cm-1": 221, "symmetry": "B2g", "relative_intensity": null, "raman_active": true, "kinetic_energy": "O 100%", "motion": "turns CrO₄ groups"}, {"frequency_cm-1": 231, "symmetry": "B3u (∥ a)", "relative_intensity": 21, "raman_active": false, "kinetic_energy": "Mn 49%, O 45%", "motion": "stretches Mn–O"}, {"frequency_cm-1": 238, "symmetry": "B2u (∥ b)", "relative_intensity": 12, "raman_active": false, "kinetic_energy": "Mn 77%, O 16%"}, {"frequency_cm-1": 271, "symmetry": "B2u (∥ b)", "relative_intensity": 2, "raman_active": false, "kinetic_energy": "Mn 85%"}, {"frequency_cm-1": 274, "symmetry": "B3g", "relative_intensity": null, "raman_active": true, "kinetic_energy": "O 88%", "motion": "turns CrO₄ groups"}, {"frequency_cm-1": 310, "symmetry": "B1u (∥ c)", "relative_intensity": 8, "raman_active": false, "kinetic_energy": "O 65%, Mn 33%", "motion": "turns CrO₄ groups"}, {"frequency_cm-1": 362, "symmetry": "Ag", "relative_intensity": null, "raman_active": true, "kinetic_energy": "O 95%", "motion": "bends CrO₄ groups"}, {"frequency_cm-1": 371, "symmetry": "B3u (∥ a)", "relative_intensity": 0, "raman_active": false, "kinetic_energy": "O 73%, Cr 26%", "motion": "bends CrO₄ groups"}, {"frequency_cm-1": 374, "symmetry": "B2g", "relative_intensity": null, "raman_active": true, "kinetic_energy": "O 100%", "motion": "bends CrO₄ groups"}, {"frequency_cm-1": 384, "symmetry": "B2u (∥ b)", "relative_intensity": 0, "raman_active": false, "kinetic_energy": "O 81%, Cr 17%", "motion": "bends CrO₄ groups"}, {"frequency_cm-1": 385, "symmetry": "Au", "relative_intensity": null, "raman_active": false, "kinetic_energy": "O 98%", "motion": "bends CrO₄ groups"}, {"frequency_cm-1": 395, "symmetry": "B1g", "relative_intensity": null, "raman_active": true, "kinetic_energy": "O 82%, Cr 18%", "motion": "bends CrO₄ groups"}, {"frequency_cm-1": 399, "symmetry": "Ag", "relative_intensity": null, "raman_active": true, "kinetic_energy": "O 86%", "motion": "bends CrO₄ groups"}, {"frequency_cm-1": 410, "symmetry": "B3g", "relative_intensity": null, "raman_active": true, "kinetic_energy": "O 86%", "motion": "bends CrO₄ groups"}, {"frequency_cm-1": 412, "symmetry": "B2u (∥ b)", "relative_intensity": 7, "raman_active": false, "kinetic_energy": "O 90%", "motion": "bends CrO₄ groups"}, {"frequency_cm-1": 413, "symmetry": "B1u (∥ c)", "relative_intensity": 2, "raman_active": false, "kinetic_energy": "O 78%, Cr 16%", "motion": "bends CrO₄ groups"}, {"frequency_cm-1": 785, "symmetry": "B1g", "relative_intensity": null, "raman_active": true, "kinetic_energy": "O 63%, Cr 37%", "motion": "stretches Cr–O antisymmetrically"}, {"frequency_cm-1": 804, "symmetry": "B3u (∥ a)", "relative_intensity": 100, "raman_active": false, "kinetic_energy": "O 63%, Cr 36%", "motion": "stretches Cr–O antisymmetrically"}, {"frequency_cm-1": 805, "symmetry": "Ag", "relative_intensity": null, "raman_active": true, "kinetic_energy": "O 93%", "motion": "stretches Cr–O"}, {"frequency_cm-1": 825, "symmetry": "B2u (∥ b)", "relative_intensity": 17, "raman_active": false, "kinetic_energy": "O 92%", "motion": "stretches Cr–O"}, {"frequency_cm-1": 897, "symmetry": "Ag", "relative_intensity": null, "raman_active": true, "kinetic_energy": "O 73%, Cr 27%", "motion": "stretches Cr–O antisymmetrically"}, {"frequency_cm-1": 902, "symmetry": "B2u (∥ b)", "relative_intensity": 55, "raman_active": false, "kinetic_energy": "O 76%, Cr 24%", "motion": "stretches Cr–O antisymmetrically"}, {"frequency_cm-1": 923, "symmetry": "B1u (∥ c)", "relative_intensity": 50, "raman_active": false, "kinetic_energy": "O 68%, Cr 32%", "motion": "stretches Cr–O antisymmetrically"}, {"frequency_cm-1": 948, "symmetry": "B3g", "relative_intensity": null, "raman_active": true, "kinetic_energy": "O 67%, Cr 33%", "motion": "stretches Cr–O antisymmetrically"}]}, "ground_state": {"method": "r²SCAN+U", "program": "dft", "energy_above_hull_meV_per_atom": 68, "magnetic_order": "ferromagnetic"}, "notes_on_the_results": {"notes": ["The Born charges, as means over directions and each element's atoms, are 2.66 for Mn, 3.42 for Cr and −1.52 for O. A line's dipole needn't follow from the mean Born charges, since their principal values run from −3.71 to −0.43 for O.", "The remaining notes are on the crystal's structure and ground state.", "Another structure of this formula, one built by analogy with a form of MnMoO₄, in space group P2/c, lies 22 meV per atom below the crystal.", "The gap depends on the magnetic order: on the k-points of the final runs in r²SCAN+U, an order with opposed spins at +1.7 meV per Mn has a gap about 0.9 eV wider than the given order's."]}, "run_times": {"this_property": ["r²SCAN+U finite-difference Γ-point phonons with their ground state (12 atoms, 240 k-points, spin-polarised): 5.4 min on 16 vCPUs (AMD EPYC).", "r²SCAN+U single point with Berry-phase polarisation, 14 runs (12 atoms, 384 k-points, spin-polarised): 40 s to 2.9 min each on 16 vCPUs, summing to 22 min.", "HSE06 single point (12 atoms, 48 k-points, spin-polarised): 30 s on 16 vCPUs (AMD EPYC).", "HSE06 DFPT permittivity and Born charges with their ground state (12 atoms, 48 k-points, 192-point k-mesh for the field's response in a reduced basis, 960-point k-mesh for the sum of the electric susceptibility, 18-point k-mesh for the exact exchange in that response, spin-polarised): 44 min on 32 vCPUs (AMD EPYC).", "Together these used 31 vCPU-hours."]}}